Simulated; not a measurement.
{"formula": "WMnP2", "space_group": "P6_3/mmc", "property": "Bader charges", "method": {"name": "r²SCAN, with Bader's analysis of the density", "program": "our DFT code", "known_error": "In our tests on over 100 crystals, our DFT code's and VASP's mean charges of an element differed by 0.01 e in the median, and by about 0.3 e at most, in perchlorates, where our DFT code's match a calculation with all the electrons."}, "notes": ["A Bader charge is not an oxidation state: in a salt it's usually smaller, and in an alloy it also counts how the atoms share the space.", "Our own script averages the atoms' charges, and gives any maximum of the density on a bond between two like atoms of a non-metal or metalloid to those atoms.", "Electrons between the atoms, as in an electride, count as an atom's unless the density has a maximum there.", "The values leave out spin–orbit coupling.", "The remaining notes are on the crystal's structure and ground state.", "r²SCAN can give a metal moments that are too large, or that the real one lacks, and can choose the wrong order."], "structure": {"cell": {"a": 3.257, "c": 12.152}, "sites": [["W", "2b", 0, 0, 0.25], ["Mn", "2a", 0, 0, 0], ["P", "4f", "1/3", "2/3", 0.1198]], "relaxed_in": "r²SCAN", "starting_structure": "a calculated one, made by putting other elements into a structure from the Materials Project or the Crystallography Open Database and relaxing it with the learned potential PET-OMat"}, "values": {"mean_charges_e": {"W": 0.99, "Mn": 0.84, "P": -0.91}, "mean_basin_volumes_Å3": {"W": 14.0, "Mn": 9.7, "P": 16.1}}, "ground_state": {"method": "r²SCAN", "program": "our DFT code", "energy_above_hull_meV_per_atom": 0, "magnetic_order": "antiferromagnetic"}, "run_times": {"this_property": ["Our DFT code, r²SCAN single point with Bader charges (8 atoms, 900 k-points, spin-polarised): 23 s on 16 vCPUs (AMD EPYC)."]}}